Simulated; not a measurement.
{"formula": "BaSrCuSi3", "space_group": "Fmmm", "property": "optical response and colour of a metal", "method": {"name": "r²SCAN", "program": "dft", "known_error": "In our tests on 21 metals, its reflectance near 633 nm missed the measured one by 4 percentage points in the median, but by 19 to 28 in copper, TiN and AuAl₂, and in an earlier test by 38 in VN."}, "notes": ["The spectrum is that of independent particles, without local fields or spin–orbit coupling. The free electrons' damping isn't calculated, but taken as 0.1 eV. The transitions between bands are smeared by 0.1 eV, and their lifetimes, which would smooth peaks and dips, are left out.", "A reflectance is a flat surface's at normal incidence, and the colour is that of its mirror reflection in daylight. They and ε are means over polarisations. The film is free-standing and has that mean ε, and the sunlight is AM1.5G. The sphere is far smaller than the wavelength, and a value for a range is a mean over photon energy. The dip is the lowest clear local minimum from 390 to 750 nm, and its place is only rough."], "caution": "Some of these results are doubtful; see the notes after them.", "structure": {"cell": {"a": 8.244, "b": 9.677, "c": 14.436}, "sites": [["Ba", "8f", 0.25, 0.25, 0.25], ["Sr", "8h", 0, 0.2437, 0], ["Cu", "8i", 0, 0, 0.3347], ["Si", "8i", 0, 0, 0.1642], ["Si", "16n", 0.2462, 0, 0.4179]], "relaxed_in": "r²SCAN", "starting_structure": "a calculated one from the Open Quantum Materials Database"}, "values": {"unscreened_plasma_energy_of_free_electrons_eV": null, "polarisation_of_plasmon_and_onset": "none, as they are those of the mean ε", "lowest_plasmon_eV": null, "interband_onset_eV": null, "reflectance_percent": {"450 nm": 40, "550 nm": 39, "633 nm": 36, "650 nm": 36}, "permittivity_at_633_nm": {"ε1": 8.5, "ε2": 9.9}, "dip_in_reflectance": {"wavelength_nm": 620, "reflectance_percent": 36}, "interband_ε2": {"0.5 eV": 12, "0.75 eV": 13, "1 eV": 22, "1.25 eV": 12, "1.5 eV": 13, "2 eV": 9.8, "3 eV": 13, "5 eV": 7.5}, "colour_CIELAB": {"L*": 69, "a*": -4, "b*": -2, "C*": 4}, "sunlight_absorbed_by_an_opaque_piece_percent": 59, "daylight_through_a_10_nm_film_percent": 34, "width_of_hyperbolic_range_eV": 0.0, "absorption_of_a_small_sphere_in_water_um2_per_um3": {"400 to 700 nm": 11, "700 to 1350 nm": 5.9}, "mean_interband_ε2_from_800_to_2500_nm": 15}, "ground_state": {"method": "r²SCAN", "program": "dft", "energy_above_hull_meV_per_atom": 18, "magnetic_order": "none"}, "notes_on_the_results": {"notes": ["In this method it is a semimetal, whose few free carriers depend on how the Fermi level is smeared. Their plasma energy comes out about 1.2 eV (1.5 along a, 1.0 along b and 0.9 along c), which is too rough to count as a value, and the plasmon gets none either.", "Up to 8 eV, the mean ε₂ of the transitions between bands has local peaks of 23 at 1.0 eV and 16 at 3.3 eV. It is already over 1 at 0.3 eV, the lowest energy that is looked at, so no onset is given.", "At 633 nm, by axis, ε is 8.8 + 13i along a, 8.2 + 4.2i along b and 8.6 + 12i along c. Depending on the polarisation, it reflects 42% along a, 27% along b and 40% along c, a contrast of 15 points.", "The absorption of a small sphere of it in water has no strong, clear peak between 0.5 and 5 eV, but rises to 67 μm² per μm³ by 5 eV. The sphere's plasmon needs ε₁ near −3.5 and a small ε₂.", "From 3.35 eV to 5.71 eV, ε₁ is negative for one polarisation and positive for another. But to count as hyperbolic it has to be larger in size than ε₂ in both, and no such range is 0.05 eV wide. Within that stretch it comes nearest at 4.44 eV, where ε is −1.5 + 9.6i along a, 4.4 + 8.4i along b and −3.9 + 8.3i along c.", "The remaining notes are on the crystal's structure and ground state.", "Another structure of this formula, one from OQMD in space group Fmmm too but with its atoms arranged differently, lies 14 meV per atom below the crystal."]}, "run_times": {"this_property": ["r²SCAN single point with independent-particle optics (12 atoms, 243 k-points, 153 bands, k·p interpolation between the k-points): 2.4 min on 4 vCPUs (AMD EPYC)."]}}